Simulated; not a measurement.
{"formula": "Sn3Te2S2", "space_group": "C2/m", "property": "relaxed structure and formation energy", "method": {"name": "r²SCAN+rVV10", "program": "dft", "known_error": "On compounds with a large volume per atom in our tests, it missed measured formation enthalpies by 0.06 eV per atom and volumes by 1.7% on average. Its competing phases and elements may have used any of our builds. Put on one zero, their energies agreed within 0.13 meV per atom in nine of ten, but about one magnetic run in fifty ended in another state."}, "notes": ["The values with spin–orbit coupling rest on a further run, with no atom moved. All the others leave it out.", "The hull is built from a list of measured and predicted phases of these elements, in the same method. Most of those were relaxed by a learned potential and then loosely by DFT, which in a few left the potential's cell as it was.", "The states at the Fermi level are averaged over about 0.1 eV.", "A label such as Sn1 counts that element's sites, in the structure's order.", "The formation energy is relative to grey Sn, trigonal Te and orthorhombic S₈.", "Our list of phases has no other structure of this formula, so none was compared."], "values": {"formation_energy_eV_per_atom": -0.332, "energy_above_hull_meV_per_atom": 56, "cohesive_energy_eV_per_atom": 3.41, "band_gap_eV": 0.0, "states_at_fermi_level_per_eV_per_atom": 0.39, "unenhanced_sommerfeld_coefficient_mJ_per_K2_per_mol_of_atoms": 0.91, "density_g_per_cm3": 5.58, "volume_Å3_per_atom": 28.72, "magnetic_order": "none", "formation_energy_with_spin_orbit_eV_per_atom": -0.324, "band_gap_with_spin_orbit_eV": 0.0, "states_at_fermi_level_with_spin_orbit_per_eV_per_atom": 0.4, "dimensions_of_bonding": 3, "is_polar": false, "nearest_neighbours_Å": {"Sn–S": 2.64, "Sn–Te": 3.0}, "neighbours": {"Sn1": "2 S at 2.75 Å and 4 Te at 3.00 Å [SnS₂Te₄ octahedron, angles 86 to 94°]", "Sn2": "3 S (1 at 2.64 and 2 at 2.70 Å) and 3 Te (1 at 3.21 and 2 at 3.23 Å) [SnS₃Te₃ octahedron, angles 78 to 101°]", "Te": "5 Sn (2 at 3.00, 1 at 3.21 and 2 at 3.23 Å)", "S": "4 Sn (1 at 2.64, 2 at 2.70 and 1 at 2.75 Å)"}, "shortest_distances_of_other_pairs_Å": {"Sn–Sn": 3.7}, "lowest_mixture_of_other_formulas": [{"formula": "Sn4Te5", "space_group": "P-3m1", "share_of_atoms": 0.514, "formation_energy_eV_per_atom": -0.26, "structure_is_by_analogy": true}, {"formula": "Sn2S3", "space_group": "Pnma", "share_of_atoms": 0.429, "formation_energy_eV_per_atom": -0.523, "structure_is_from": "the Materials Project"}, {"formula": "SnS", "space_group": "Pnma", "share_of_atoms": 0.057, "formation_energy_eV_per_atom": -0.522, "structure_is_from": "the Materials Project"}], "energy_above_that_mixture_meV_per_atom": 56}, "structure": {"cell": {"a": 15.124, "b": 4.072, "c": 6.83, "beta": 107.08}, "sites": [["Sn", "2a", 0, 0, 0], ["Sn", "4i", 0.2533, 0, 0.2439], ["Te", "4i", 0.4011, 0, 0.691], ["S", "4i", 0.1517, 0, 0.8569]], "relaxed_in": "r²SCAN+rVV10", "before_relaxation": {"source": "a calculated one from the Alexandria database", "space_group": "C2/m", "cell": {"a": 15.389, "b": 4.116, "c": 7.034, "beta": 108.56}, "sites": [["Sn", "2a", 0, 0, 0], ["Sn", "4i", 0.2544, 0, 0.2387], ["Te", "4i", 0.3928, 0, 0.691], ["S", "4i", 0.1502, 0, 0.8555]]}}, "notes_on_the_results": {"notes": ["DFT reaches this structure both by itself and after a learned potential has taken the relaxation's first steps. No distortion of lower symmetry was looked for, except any that an order of spins or orbitals brings, so the crystal may be unstable against one.", "Through its 4 Te and 2 S, Sn1 shares faces with 2 Sn, edges with 2 Sn, and corners with 12 Sn (Sn–S/Te–Sn 124 to 137°). Through its 3 Te and 3 S, Sn2 shares a face with 1 Sn, edges with 6 Sn, and corners with 6 Sn (Sn–S/Te–Sn 124 to 137°).", "No lower state came from starting with parallel or opposed spins."]}, "run_times": {"relaxation_and_ground_state": ["The learned potential PET-MAD, first guess at the structure, which DFT may not use (7 atoms): 13 s on 4 vCPUs (AMD EPYC).", "r²SCAN+rVV10 single point, 4 runs (7 atoms): from 11 s (160 k-points, light settings) to 13 s (192 k-points, light settings) on 4 vCPUs (AMD EPYC), summing to 49 s.", "r²SCAN+rVV10 single point, 8 runs: from 9 s (7 atoms, 160 k-points, spin-polarised, light settings) to 15 s (14 atoms, 96 k-points, spin-polarised, light settings) on 16 vCPUs (AMD EPYC), summing to 92 s.", "r²SCAN+rVV10 relaxation, 2 runs (7 atoms): 12 s (80 k-points, 7 steps) and 28 s (200 k-points, 8 steps) on 16 vCPUs (AMD EPYC).", "r²SCAN+rVV10 single point with band energies (7 atoms, 225 k-points, bands at 333 k-points): 15 s on 16 vCPUs (AMD EPYC).", "r²SCAN+rVV10 single point with density of states (7 atoms, 135 k-points, 1,080-point k-mesh for the density of states): 8 s on 16 vCPUs (AMD EPYC).", "r²SCAN+rVV10+SOC single point with density of states (7 atoms, 135 k-points, 1,080-point k-mesh for the density of states): 39 s on 16 vCPUs (AMD EPYC).", "Together these used 56 vCPU-minutes."]}}